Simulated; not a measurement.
{"formula": "MgRh4Zn7", "space_group": "P-1", "property": "plasma frequency and Fermi velocity", "method": {"name": "r²SCAN", "program": "The DFT code and BoltzTraP2 26.3.1", "known_error": "In our tests on 28 metals, its plasma frequencies missed the measured ones by 13% in the median and were mostly too high, most of all in the magnets Fe and FeSn, at 1.7 and 2.6 times the measured."}, "notes": ["BoltzTraP2 interpolated the bands from 5383 irreducible k-points. The sums over the Fermi surface are at 300 K, without spin–orbit coupling. The plasma frequency is Drude's, unscreened. All electrons are taken to have one mean free path λ, which isn't calculated. Correlations that make electrons heavier are left out."], "structure": {"cell": {"a": 5.212, "b": 5.745, "c": 6.27, "alpha": 74.95, "beta": 80.86, "gamma": 67.96}, "sites": [["Mg", "1a", 0, 0, 0], ["Rh", "2i", 0.1821, 0.3417, 0.6925], ["Rh", "2i", 0.3875, 0.8156, 0.6835], ["Zn", "1d", 0.5, 0, 0], ["Zn", "2i", 0.1132, 0.1705, 0.3664], ["Zn", "2i", 0.2503, 0.4909, 0.0188], ["Zn", "2i", 0.3158, 0.6547, 0.3527]], "relaxed_in": "r²SCAN", "starting_structure": "a calculated one from the Alexandria database"}, "values": {"plasma_frequency_eV": 3.46, "rms_fermi_velocity_1e5_m_per_s": 4.61, "resistivity_times_mean_free_path_1e-16_ohm_m2": 20.2, "lowest_plasma_frequency_eV": 3.18, "highest_plasma_frequency_eV": 3.69, "resistivity_times_mean_free_path_along_best_axis_1e-16_ohm_m2": 18.7, "resistivity_times_mean_free_path_along_worst_axis_1e-16_ohm_m2": 22.2}, "ground_state": {"method": "r²SCAN", "program": "dft", "energy_above_hull_meV_per_atom": 104, "magnetic_order": "none"}, "notes_on_the_results": {"notes": ["The plasma frequency is 3.69 eV at 17° from c, 3.48 at 13° from [1−10] and 3.18 at 19° from [11−1], with a root mean square of 3.46. On their own k-mesh, these sums have 0.30 states per eV and atom at the Fermi level.", "The resistivity times λ is 18.7 × 10⁻¹⁶ Ω m² at 21° from c, 20.0 at 15° from [1−10] and 22.2 at 19° from [110], with a harmonic mean of 20.2."]}, "run_times": {"this_property": ["r²SCAN single point with band energies, 11 runs (12 atoms, 294 k-points): from 14 s (bands at 320 k-points) to 70 s (bands at 1,346 k-points) on 16 vCPUs, summing to 5.6 min.", "BoltzTraP2, band interpolation and Boltzmann transport, 3 runs (12 atoms, 6 bands): from 3 s (242 irreducible k-points) to 17 s (1,853 irreducible k-points) on 4 vCPUs (AMD EPYC), summing to 25 s.", "BoltzTraP2, band interpolation and Boltzmann transport (12 atoms, 6 bands, 5,383 irreducible k-points): 56 s on 32 vCPUs (Intel Xeon).", "Together these used 2.0 vCPU-hours."]}}